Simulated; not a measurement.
{"formula": "La2YRu", "space_group": "Cmcm", "property": "Bader charges", "method": {"name": "r²SCAN, with Bader's analysis of the density", "program": "our DFT code", "known_error": "In our tests on over 100 crystals, our DFT code's and VASP's mean charges of an element differed by 0.01 e in the median, and by about 0.3 e at most, in perchlorates, where our DFT code's match a calculation with all the electrons."}, "notes": ["A Bader charge is not an oxidation state: in a salt it's usually smaller, and in an alloy it also counts how the atoms share the space.", "Our own script averages the atoms' charges, and gives any maximum of the density on a bond between two like atoms of a non-metal or metalloid to those atoms.", "Electrons between the atoms, as in an electride, count as an atom's unless the density has a maximum there."], "structure": {"cell": {"a": 4.081, "b": 12.197, "c": 9.513}, "sites": [["La", "8f", 0, 0.1405, 0.0725], ["Y", "4c", 0, 0.4153, 0.25], ["Ru", "4c", 0, 0.7563, 0.25]], "relaxed_in": "r²SCAN", "starting_structure": "a calculated one from the Alexandria database"}, "values": {"mean_charges_e": {"La": 0.74, "Y": 0.89, "Ru": -2.37}, "mean_basin_volumes_Å3": {"La": 29.2, "Y": 25.4, "Ru": 34.5}}, "ground_state": {"method": "r²SCAN", "program": "our DFT code", "energy_above_hull_meV_per_atom": 89, "magnetic_order": "none"}, "run_times": {"this_property": ["Our DFT code, r²SCAN single point with Bader charges (8 atoms, 384 k-points): 76 s on 4 vCPUs (Intel Xeon)."]}}